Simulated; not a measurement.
{"reaction": "Si3H8 → Si(SiH3)2 + H2", "what": "Reductive elimination of H–H from trisilane, in the gas", "ligands": {"SiH3": "silyl"}, "about": "Each species is calculated as one uncharged molecule in vacuum, in its lowest form found, whatever its form in a real solid, liquid or vapour. Molecules are chosen to fill series, and some have never been made.", "series": ["Reductive elimination of H–H from SiH2Z2, in the gas"], "method": {"program": "The DFT code, in Gaussian basis sets, with all electrons and scalar relativity (X2C).", "structures": "Shapes, conformers and spins were searched with the learned potential OrbMol-v2. The lowest few of each spin were then relaxed in PBE0-D3(BJ), which also gave the harmonic vibrations. That used x2c-TZVPPall on C and H, and the energies' basis on other atoms.", "energies": "Single points on those structures, each with a search for lower electronic states, in x2c-TZVPPall (quadruple zeta from K on) with added diffuse functions, and with no counterpoise correction. Open shells are unrestricted, and so is a singlet where that lowers it. Each species has the spin that is lowest in ωB97M-V, which is the main method. ωB97M(2) is a double hybrid.", "CCSD(T)": "On restricted Hartree–Fock orbitals, in x2c-TZVPPall, plus MP2's change on going to x2c-QZVPPall with added diffuse functions. Hf to Hg instead have cc-pwCVTZ-PP and cc-pwCVQZ-PP, with core potentials. The valence is correlated, with any shells just under it, and the rest is frozen. It isn't extrapolated to a complete basis.", "thermal_terms": "An ideal gas at 1 bar, of rigid rotors with PBE0-D3(BJ)'s unscaled harmonic vibrations. The entropy of modes under about 100 cm⁻¹ is damped by Grimme's formula. Only one conformer counts, so entropies and free energies of floppy molecules are rough. All the methods share these terms, and the spin–orbit shift.", "charges_and_bond_orders": "Intrinsic charges and spin populations come from the DFT code's own form of intrinsic atomic orbitals, and bond orders are Wiberg–Mayer indices in similar orbitals.", "spin_orbit_coupling": "Only degenerate radicals' first-order lowering is counted, from their PBE0 orbitals, or for a free atom from the DFT code's built-in PBE atom."}, "check_against_measurements": "On 16 measured enthalpies of reductive elimination (of H2, CH4, SiH4 or a halogen, mostly from groups 13 and 14), ωB97M-V is off by a mean of 11 kJ/mol (3.7%), and passes the marks that were set beforehand. Its changes between like molecules are 14% off, and 16 of the 16 clear ones have the right sign. The other methods' mean errors are PBE0-D3(BJ) 2.6% on 17, r²SCAN-D4 5.1% on 17, ωB97M(2) 2.3%, CCSD(T) 2.1% on 17. Cases that the two ωB97M functionals were probably fitted to don't count for those.", "check_of_the_search": "Of 139 random reactions that were searched again, with 2.5 times the effort and other random starts, 0 of 263 species and 2 of 32 saddles came out over 4 kJ/mol lower. The largest fall in a barrier was 41 kJ/mol (13%). The reaction enthalpies moved by a mean of 0.1 kJ/mol (0.04%). That leaves out 1 whose repeat hadn't ended.", "products_less_reactants": {"enthalpy_at_298_K_kJ_per_mol": {"ωB97M-V": 223.6, "PBE0-D3(BJ)": 236.8, "r²SCAN-D4": 237.7, "ωB97M(2)": 229.4, "CCSD(T)": 226.9}, "agreement": "The 5 values agree on its sign. They span 14 kJ/mol, or 6% of ωB97M-V's.", "its_parts_kJ_per_mol": {"ωB97M-V electronic energy": 235.2, "spin–orbit shift": 0.0, "PBE0-D3(BJ) zero-point energy": -18.9, "heating to 298 K": 7.3}, "PBE0-D3(BJ)_entropy_at_298_K_J_per_mol_K": 127, "ωB97M-V_Gibbs_energy_at_1_bar_kJ_per_mol": {"298 K": 186, "500 K": 158, "700 K": 130}, "D3(BJ)_dispersion's_part_of_PBE0's_value_kJ_per_mol": 1.0}, "barrier": {"path": "One step, in the reactant's spin, in which a hydrogen moves from the centre to the ligand, which leaves. No other mechanism was searched, and one may be faster.", "search": "It's the lowest found in 16 tries with the learned potential OrbMol-v2, refined in PBE0-D3(BJ). It was followed downhill to both sides in PBE0-D3(BJ) too.", "check_against_measurements": "A check on 9 measured activation energies (of β-hydride elimination from alkyls of B, Al and Ga, and of the decay of SiH4, Si2H6 and GeH4) missed its marks, as only 5 gave a saddle in PBE0. With ωB97M-V added for such saddles, 9 of the same cases give one, and ωB97M-V is off by a mean of 10 kJ/mol (6.3%), and most on Si2H6, whose saddle lies under its products. Its changes between like molecules are 83% off, and too few are clear for a verdict.", "notes": ["In enthalpy the saddle lies below the separate products, so parting those takes more than this barrier."], "from_the_separate_reactants_to_the_saddle_without_tunnelling": {"enthalpy_at_298_K_kJ_per_mol": {"ωB97M-V": 195.2, "PBE0-D3(BJ)": 189.7, "r²SCAN-D4": 188.6, "ωB97M(2)": 201.9, "CCSD(T)": 202.0}, "agreement": "The 5 values agree on its sign. They span 13 kJ/mol, or 7% of ωB97M-V's.", "its_parts_kJ_per_mol": {"ωB97M-V electronic energy": 204.5, "spin–orbit shift": 0.0, "PBE0-D3(BJ) zero-point energy": -9.1, "heating to 298 K": -0.2}, "PBE0-D3(BJ)_entropy_at_298_K_J_per_mol_K": 5, "ωB97M-V_Gibbs_energy_at_1_bar_kJ_per_mol": {"298 K": 194, "500 K": 193, "700 K": 193}, "D3(BJ)_dispersion's_part_of_PBE0's_value_kJ_per_mol": -0.9}, "saddle_in_PBE0-D3(BJ)": {"imaginary_wavenumber_cm⁻¹": 612, "breaking": [{"bond": "Si–H", "length_Å": 1.577, "order": 0.62}, {"bond": "Si–H", "length_Å": 1.656, "order": 0.63}], "forming": [{"bond": "H–H", "length_Å": 1.018, "order": 0.31}], "moving_hydrogen's_intrinsic_charge_e": 0.05, "centre's_intrinsic_charge_e": -0.14, "atoms_Å": "Si 0.000 0.000 0.000; H -1.246 0.361 1.028; H -1.064 -0.639 0.973; Si 1.037 1.511 1.474; H 0.487 2.892 1.425; H 0.921 0.989 2.862; H 2.482 1.597 1.133; Si -1.431 1.221 -1.411; H -2.770 0.572 -1.421; H -0.892 1.183 -2.797; H -1.587 2.652 -1.035"}}, "rates": {"method": "Transition-state theory for this one path, with no tunnelling or recrossing. It's capped where the step or its reverse would outrun the collisions of hard spheres 5 Å across. It's the forward rate alone, in the high-pressure limit, so a small molecule at a reactor's pressure can be far slower, and a surface far faster. The rates aren't checked against measurements, and an error of 10 kJ/mol changes one 8-fold at 300 °C. The methods share their entropies, whose error can be tenfold too, and isn't in the spread.", "200 °C": {"log10_of_the_rate_per_s": {"ωB97M-V": -8.4, "PBE0-D3(BJ)": -8.9, "r²SCAN-D4": -9.0, "ωB97M(2)": -9.1, "CCSD(T)": -9.1}, "spread_across_methods_in_powers_of_ten": 0.8, "in_ωB97M-V": {"set_by": "the saddle", "ΔH_kJ_per_mol": 195, "log10_of_the_prefactor_of_exp(−ΔH/RT)_per_s": 13.1}}, "300 °C": {"log10_of_the_rate_per_s": {"ωB97M-V": -4.5, "PBE0-D3(BJ)": -4.3, "r²SCAN-D4": -4.4, "ωB97M(2)": -5.2, "CCSD(T)": -5.2}, "spread_across_methods_in_powers_of_ten": 0.8, "in_ωB97M-V": {"set_by": "the saddle", "ΔH_kJ_per_mol": 194, "log10_of_the_prefactor_of_exp(−ΔH/RT)_per_s": 13.2}}, "400 °C": {"log10_of_the_rate_per_s": {"ωB97M-V": -1.8, "PBE0-D3(BJ)": -1.4, "r²SCAN-D4": -1.3, "ωB97M(2)": -2.4, "CCSD(T)": -2.4}, "spread_across_methods_in_powers_of_ten": 1.0, "in_ωB97M-V": {"set_by": "the saddle", "ΔH_kJ_per_mol": 194, "log10_of_the_prefactor_of_exp(−ΔH/RT)_per_s": 13.2}}}, "species": [{"species": "Si3H8", "name": "trisilane", "formula": "H8Si3", "spin": "singlet", "starts_relaxed": {"by the learned potential": 16, "by DFT, until clearly higher": 1}, "in_PBE0-D3(BJ)": {"bonds_to_the_centre": [{"ligand": "H", "count": 2, "distances_Å": {"Si–H": 1.489}, "bond_order": 0.97, "relaxed_force_constant_N_per_m": 275, "ligand's_intrinsic_charge_e": -0.09}, {"ligand": "SiH3", "count": 2, "distances_Å": {"Si–Si": 2.338}, "bond_order": 1.0, "relaxed_force_constant_N_per_m": 167, "ligand's_intrinsic_charge_e": 0.01}], "angles_degrees": {"H–Si–H": [108], "H–Si–Si": [110], "Si–Si–Si": [110]}, "centre's_charge_e": {"intrinsic": 0.15}, "dipole_moment_D": 0.09, "highest_filled_level_eV": -8.02, "orbital_gap_eV": 7.62, "zero_point_energy_kJ_per_mol": 173.0, "entropy_at_298_K_J_per_mol_K": 343, "strongest_harmonic_infrared_bands_[cm⁻¹,km/mol]": [[705, 263], [865, 288], [878, 174], [941, 164], [2220, 412]], "atoms_Å": "Si 0.000 0.000 0.000; H -1.119 0.179 0.966; H 0.279 -1.458 -0.119; Si 1.903 1.103 0.793; H 1.623 2.557 0.923; H 2.318 0.576 2.120; H 3.026 0.922 -0.165; Si -0.622 0.854 -2.085; H -1.834 0.170 -2.609; H 0.488 0.667 -3.057; H -0.907 2.308 -1.968"}}, {"species": "Si(SiH3)2", "name": "bis(silyl)silicon", "formula": "H6Si3", "spin": "singlet", "spins_tried": ["singlet", "triplet"], "electronic_energies_of_other_low_spins_over_this_one_kJ_per_mol": {"triplet": {"ωB97M-V": 54.9, "PBE0-D3(BJ)": 24.3, "r²SCAN-D4": 12.3, "ωB97M(2)": 46.6}}, "starts_relaxed": {"by the learned potential": 34, "by DFT, until clearly higher": 3}, "in_PBE0-D3(BJ)": {"bonds_to_the_centre": [{"ligand": "SiH3", "count": 2, "distances_Å": {"Si–Si": 2.365}, "bond_order": 1.04, "relaxed_force_constant_N_per_m": 126, "ligand's_intrinsic_charge_e": -0.03}], "angles_degrees": {"Si–Si–Si": [88]}, "centre's_charge_e": {"intrinsic": 0.06, "Bader": 0.21}, "dipole_moment_D": 0.11, "highest_filled_level_eV": -6.68, "orbital_gap_eV": 3.2, "zero_point_energy_kJ_per_mol": 127.7, "entropy_at_298_K_J_per_mol_K": 340, "strongest_harmonic_infrared_bands_[cm⁻¹,km/mol]": [[832, 295], [861, 126], [948, 120], [2189, 136], [2203, 244]], "atoms_Å": "Si 0.000 0.000 0.000; Si 0.652 2.251 -0.321; H 0.882 3.077 0.898; H 1.978 2.029 -0.981; H -0.199 3.027 -1.263; Si 1.161 0.037 2.062; H 0.079 0.560 2.956; H 2.325 0.961 2.168; H 1.570 -1.297 2.578"}}, {"species": "H2", "name": "hydrogen", "formula": "H2", "smiles": "[H][H]", "spin": "singlet"}], "run_times": ["search over shapes, conformers and spins, with the learned potential OrbMol-v2, 3 runs (2 to 11 atoms): 10 to 29 s each on 4 vCPUs (AMD EPYC).", "PBE0-D3(BJ) relaxations and vibrations, in the DFT code, 3 runs (2 to 11 atoms): 3 to 113 s each on 4 vCPUs (AMD EPYC).", "single points in four functionals, with PBE0's charges and bond orders, in the DFT code, 5 runs (2 to 11 atoms): 10 to 80 s each on 4 vCPUs (AMD EPYC).", "CCSD(T) in a triple-zeta basis, and MP2 in a quadruple-zeta one, in the DFT code, 3 runs (9 to 11 atoms): 21 to 23 s each on 8 vCPUs (AMD EPYC).", "CCSD(T) in a triple-zeta basis, and MP2 in a quadruple-zeta one, in the DFT code (2 atoms): 3 s on 4 vCPUs (AMD EPYC).", "search for the saddle point, with the learned potential OrbMol-v2 (11 atoms): 82 s on 4 vCPUs (AMD EPYC).", "PBE0-D3(BJ) saddle search and vibrations, in the DFT code (11 atoms): 91 s on 4 vCPUs (AMD EPYC)."]}